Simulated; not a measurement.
{"formula": "InSb2Se", "space_group": "C2/m", "property": "dielectric response", "method": {"name": "r²SCAN perturbation theory for the field, and r²SCAN+rVV10 finite displacements for the vibrations, at 0 K", "program": "dft", "known_error": "In our tests against measurements, in r²SCAN, electronic permittivities were typically 5% off (81 crystals)."}, "notes": ["HSE06, or a U, can also open a gap in a crystal that is really a metal, and an insulator's response then doesn't apply to it.", "The remaining notes are on the crystal's structure and ground state.", "The ground state's two gaps alone don't show whether spin–orbit coupling has inverted the bands."], "caution": "The crystal's structure or ground state is in some doubt; see the notes after the results.", "structure": {"cell": {"a": 14.189, "b": 4.156, "c": 9.958, "beta": 121.7}, "sites": [["In", "4i", 0.1272, 0, 0.3783], ["Sb", "4i", 0.1038, 0, 0.8518], ["Sb", "4i", 0.3851, 0, 0.9432], ["Se", "4i", 0.3334, 0, 0.4295]], "relaxed_in": "r²SCAN+rVV10", "starting_structure": "a calculated one from the Alexandria database"}, "values": {"static_permittivity": null, "electronic_permittivity": null, "ionic_permittivity": null, "refractive_index": null, "principal_refractive_indices": null, "birefringence": null, "reflectance_below_the_gap": null, "electronic_polarisability_Å3_per_formula_unit": null, "static_permittivity_tensor": null, "electronic_permittivity_tensor": null, "born_charges_e": null, "infrared_active_frequencies_cm-1": null, "permittivity_that_each_adds": null, "other_optical_frequencies_cm-1": null, "highest_polar_longitudinal_frequency_cm-1": null}, "ground_state": {"method": "r²SCAN+rVV10", "program": "dft", "energy_above_hull_meV_per_atom": 63, "magnetic_order": "none"}, "notes_on_the_results": {"notes": ["No permittivity is given. In r²SCAN+rVV10 the crystal has no gap, so it screens a steady field completely.", "The crystal has no gap in r²SCAN+rVV10, and a separate run found one of 0.21 eV in HSE06. Band gap in HSE06, with spin–orbit coupling: 0.17 eV, against 0.21 eV without it. With it the least direct gap is 0.75 eV.", "The remaining notes are on the crystal's structure and ground state.", "The crystal's relaxation moved far from the starting structure.", "The crystal's relaxation began in space group P-1 with 8 atoms in the primitive cell, and ended within 0.03 Å of the higher symmetry of space group C2/m.", "The ground state's bands, in r²SCAN+rVV10, touch or overlap only slightly, and that functional can close a real gap."]}}